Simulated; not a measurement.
{"formula": "SrMg5Ge2", "space_group": "Immm", "property": "relaxed structure and formation energy", "method": {"name": "r²SCAN", "program": "dft", "known_error": "On alloys and other crystals with few anions or none in our tests, it missed measured formation enthalpies by 0.05 eV per atom and volumes by 1.5% on average. Its competing phases and elements may have used any of our builds. Put on one zero, their energies agreed within 0.13 meV per atom in nine of ten, but about one magnetic run in fifty ended in another state."}, "notes": ["A learned potential took the relaxation's first steps, and DFT finished it. No distortion of lower symmetry was looked for, except any that an order of spins or orbitals brings, so the crystal may be unstable against one.", "The hull is built from a list of measured and predicted phases of these elements, in the same method. Most of those were relaxed by a learned potential and then loosely by DFT, which in a few left the potential's cell as it was.", "The states at the Fermi level are averaged over about 0.1 eV.", "A label such as Mg1 counts that element's sites, in the structure's order.", "The formation energy is relative to fcc Sr (ferromagnetic in r²SCAN, unlike the real metal; the moments lower that metal by about 8 meV per Sr atom), hcp Mg and diamond Ge.", "Our list of phases has no other structure of this formula, so none was compared."], "values": {"formation_energy_eV_per_atom": -0.329, "energy_above_hull_meV_per_atom": 43, "cohesive_energy_eV_per_atom": 2.59, "band_gap_eV": 0.0, "states_at_fermi_level_per_eV_per_atom": 0.28, "unenhanced_sommerfeld_coefficient_mJ_per_K2_per_mol_of_atoms": 0.66, "density_g_per_cm3": 3.15, "volume_Å3_per_atom": 23.39, "magnetic_order": "none", "dimensions_of_bonding": 3, "is_polar": false, "nearest_neighbours_Å": {"Mg–Ge": 2.74, "Sr–Ge": 3.37}, "neighbours": {"Sr": "4 Ge at 3.37 Å and 14 Mg (8 at 3.72, 4 at 4.01 and 2 at 4.06 Å)", "Mg1": "2 Ge at 2.75 Å (180° apart), 8 Mg at 3.08 Å and 2 Sr at 4.06 Å", "Mg2": "3 Ge (1 at 2.74 and 2 at 2.86 Å), 6 Mg at 2.99 to 3.23 Å and 2 Sr at 3.72 Å", "Ge": "7 Mg (2 at 2.74, 1 at 2.75 and 4 at 2.86 Å) and 2 Sr at 3.37 Å"}, "lowest_mixture_of_other_formulas": [{"formula": "Mg2Ge", "space_group": "Fm-3m", "share_of_atoms": 0.375, "formation_energy_eV_per_atom": -0.351, "structure_is_from": "the Materials Project"}, {"formula": "SrMgGe", "space_group": "P4/nmm", "share_of_atoms": 0.375, "formation_energy_eV_per_atom": -0.64, "structure_is_by_analogy": true}, {"formula": "Mg", "share_of_atoms": 0.25}], "energy_above_that_mixture_meV_per_atom": 43}, "structure": {"cell": {"a": 4.325, "b": 8.112, "c": 10.666}, "sites": [["Sr", "2a", 0, 0, 0], ["Mg", "2d", 0.5, 0, 0.5], ["Mg", "8l", 0, 0.1841, 0.3485], ["Ge", "4j", 0.5, 0, 0.242]], "relaxed_in": "r²SCAN", "before_relaxation": {"source": "a calculated one from the Alexandria database", "space_group": "Immm", "cell": {"a": 4.355, "b": 8.168, "c": 10.683}, "sites": [["Sr", "2a", 0, 0, 0], ["Mg", "2d", 0.5, 0, 0.5], ["Mg", "8l", 0, 0.1846, 0.3498], ["Ge", "4j", 0.5, 0, 0.2418]]}}, "notes_on_the_results": {"notes": ["The relaxed crystal is itself among the listed phases, one from Alexandria.", "No moments survive from a start with parallel spins.", "Its electrons could fill whole bands, but these overlap the next by at least 0.75 eV."]}, "run_times": {"relaxation_and_ground_state": ["The learned potential PET-MAD, first guess at the structure, which DFT may not use (8 atoms): 14 s on 4 vCPUs (AMD EPYC).", "r²SCAN single point, 4 runs (8 atoms): from 7 s (192 k-points, light settings) to 13 s (540 k-points) on 4 vCPUs (AMD EPYC), summing to 44 s.", "r²SCAN relaxation (8 atoms, 288 k-points, 5 steps): 8 s on 16 vCPUs (AMD EPYC).", "r²SCAN single point with band energies (8 atoms, 288 k-points, bands at 192 k-points): 8 s on 16 vCPUs (AMD EPYC).", "Together these used 8.1 vCPU-minutes."]}}